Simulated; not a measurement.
{"formula": "MoCrB", "space_group": "Pmma", "property": "electric field gradients and quadrupole couplings", "method": {"name": "r²SCAN", "program": "dft", "known_error": "In our tests on 74 crystals, none a known magnet or with a U, 83 quadrupole couplings lay typically 10% from the measured ones, but small ones can be far off, and in four salts with nearly degenerate d orbitals Fe's Mössbauer splittings were mostly 1.6 to 3 times too large."}, "notes": ["The gradients are for atoms at rest. Vzz is the tensor's principal value of largest size. A coupling is the size of eQVzz/h, for the isotope's tabulated quadrupole moment Q (Stone, IAEA, INDC(NDS)-0833, 2021). A site's number counts its element's sites in the structure's order.", "The gradients are those of the magnetic state, whose order, uneven filling of the orbitals or slight distortion can give a site a gradient or an asymmetry that the structure's symmetry forbids. Where it makes a site's atoms differ, the largest is given. An NQR line leaves out the hyperfine field of that order, which would split it.", "The remaining notes are on the crystal's structure and ground state.", "r²SCAN puts the magnetic metals Cr, Fe and Co too low in energy beside many of their compounds, so one that has been made can seem unstable, most of all where that element is among its competing phases.", "r²SCAN can give a metal moments that are too large, or that the real one lacks, and can choose the wrong order."], "caution": "Some of these results are doubtful; see the notes after them.", "structure": {"cell": {"a": 10.363, "b": 3.057, "c": 6.08}, "sites": [["Mo", "2e", 0.25, 0, 0.149], ["Mo", "4i", 0.0481, 0, 0.7685], ["Cr", "2f", 0.25, 0.5, 0.8013], ["Cr", "4j", 0.1223, 0.5, 0.4295], ["B", "2e", 0.25, 0, 0.5545], ["B", "4j", 0.0877, 0.5, 0.0535]], "relaxed_in": "r²SCAN", "starting_structure": "a calculated one from the Alexandria database"}, "values": {"sites": {"Mo1": {"Vzz_1e21_V_per_m2": 3.48, "asymmetry": 0.49, "isotope": "95Mo", "quadrupole_coupling_size_MHz": 1.85, "highest_NQR_line_MHz": 0.533}, "Mo2": {"Vzz_1e21_V_per_m2": 3.49, "asymmetry": 0.57, "isotope": "95Mo", "quadrupole_coupling_size_MHz": 1.86, "highest_NQR_line_MHz": 0.527}, "Cr1": {"Vzz_1e21_V_per_m2": -3.31, "asymmetry": 0.81, "isotope": "53Cr", "quadrupole_coupling_size_MHz": 12.0, "highest_NQR_line_MHz": 6.63}, "Cr2": {"Vzz_1e21_V_per_m2": -3.08, "asymmetry": 0.88, "isotope": "53Cr", "quadrupole_coupling_size_MHz": 11.2, "highest_NQR_line_MHz": 6.26}, "B1": {"Vzz_1e21_V_per_m2": -0.24, "asymmetry": 0.07, "Vzz_axis": "along b", "isotope": "11B", "quadrupole_coupling_size_MHz": 0.238, "highest_NQR_line_MHz": 0.119}, "B2": {"Vzz_1e21_V_per_m2": -0.35, "asymmetry": 0.68, "Vzz_axis": "at 86° to its shortest bond (to B)", "isotope": "11B", "quadrupole_coupling_size_MHz": 0.341, "highest_NQR_line_MHz": 0.183}}}, "ground_state": {"method": "r²SCAN", "program": "dft", "energy_above_hull_meV_per_atom": 59, "magnetic_order": "ferromagnetic"}, "notes_on_the_results": {"notes": ["By Löwdin's projections, B1's p orbital along the axis of Vzz holds 0.91 electrons, and the two across it 0.93 each on average; B2's p orbital along the axis of Vzz holds 0.95 electrons, and the two across it 0.86 each on average. These counts move charge from anions to cations, so they compare only between sites with like neighbours, and to about 0.03 electron. In our tests an imbalance of under 0.2 electron followed the gradient poorly.", "At Mo1, Mo2, Cr1 and Cr2, a coarser mesh of k-points may change the gradient by up to a quarter, or by 0.04 × 10²¹ V/m² where it is small.", "Where the asymmetry is near 1, Vzz's sign and axis say little.", "The remaining notes are on the crystal's structure and ground state.", "Another structure of this formula, one from OQMD in space group Pnma, lies 23 meV per atom below the crystal."]}, "run_times": {"this_property": ["r²SCAN single point with electric field gradients, 2 runs (18 atoms, spin-polarised): 99 s (448 k-points) and 2.4 min (1,020 k-points) on 16 vCPUs (Intel Xeon).", "r²SCAN single point (18 atoms, 448 k-points, spin-polarised): 1.7 min on 16 vCPUs (Intel Xeon).", "Together these used 91 vCPU-minutes."]}}